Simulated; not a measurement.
{"formula": "KIn2Br3", "space_group": "I4/mmm", "property": "refractive index and optical absorption", "method": {"name": "r²SCAN+rVV10 by independent particles, moved to HSE06's gap, without excitons, local fields, phonons or spin–orbit coupling", "program": "dft", "known_error": "In our tests on 54 crystals with direct gaps over 1.2 eV, it missed the refractive index measured below the gap by 3% on average, while Abbe numbers were about a quarter too high, and absorption near the edge was often only half the measured."}, "notes": ["The onsets share the error of HSE06's gap. In our tests on 31 oxides and halides of Zn, Cd, Ga, In, Ge, Sn or Sb, HSE06's gap was nearly always narrower than the measured one, by 0.55 eV on average.", "Coordinates of k are in the reciprocal axes of the conventional cell.", "The remaining notes are on the crystal's structure and ground state.", "The gap of a halide in r²SCAN+rVV10 is typically 25 to 35% too narrow, by our tests."], "structure": {"cell": {"a": 4.624, "c": 19.697}, "sites": [["K", "2a", 0, 0, 0], ["In", "4e", 0, 0, 0.3338], ["Br", "2b", 0, 0, 0.5], ["Br", "4e", 0, 0, 0.1636]], "relaxed_in": "r²SCAN+rVV10", "starting_structure": "a calculated one from the Alexandria database"}, "values": {"refractive_index_at_long_wavelengths": 2.2, "electronic_permittivity": 4.83, "refractive_index_at_589_nm": 2.5, "refractive_index_at_589_nm_by_polarisation": {"across c": 2.58, "along c": 2.33}, "birefringence_at_long_wavelengths": 0.095, "birefringence_at_589_nm": 0.254, "abbe_number": null, "onset_of_direct_absorption_at_1_per_μm_eV": 2.19, "onset_above_band_gap_eV": 0.01, "onset_of_direct_absorption_at_10_per_μm_eV": 2.75, "direct_absorption_at_589_nm_per_μm": 0, "efficiency_of_an_ideal_solar_cell_0.5_μm_thick_by_direct_absorption_percent": 18.5}, "ground_state": {"method": "r²SCAN+rVV10", "program": "dft", "energy_above_hull_meV_per_atom": 50, "magnetic_order": "none"}, "notes_on_the_results": {"notes": ["Every transition is moved up by 0.40 eV, which makes the least direct gap 2.19 eV, as in HSE06. That is also its band gap, to within 0.02 eV.", "The transition across r²SCAN+rVV10's least direct gap, at the zone-boundary point k = (0.5, 0, 0.5), is allowed: its Kane energy 2|p|²/m is 1.89 eV, as a mean over polarisations (2.6 across c and 0.52 along c).", "The polarisations' onsets lie close together: their spread, from where one reaches 1 per μm to where all do, is 0.04 eV.", "Up to 9 eV, the mean ε₂, smoothed by 0.1 eV, has peaks of 5.9 at 4.6 eV and 3.9 at 7.7 eV.", "The mean index rises by 0.1425 from 656 to 486 nm, for an Abbe number of 10.6, which doesn't count, since the crystal absorbs at or near those wavelengths.", "Sunlight (AM1.5G) offers 11.1 mA/cm² above the band gap of 2.18 eV, of which a film 500 nm thick on a mirror, with no reflection at its front, absorbs 10.7. With only the radiative loss of a perfect absorber with that gap, a film's efficiency would be 18.5%."]}, "run_times": {"this_property": ["HSE06 single point with band energies (6 atoms, 75 k-points, bands at 2 k-points): 13 s on 16 vCPUs (Intel Xeon).", "r²SCAN+rVV10 single point with independent-particle optics (6 atoms, 72 k-points, 65 bands, k·p interpolation between the k-points): 19 s on 4 vCPUs (Intel Xeon).", "r²SCAN+rVV10 single point with independent-particle optics (6 atoms, 72 k-points, 1 k-point for the optics, 13 empty bands): 13 s on 4 vCPUs (Intel Xeon).", "Together these used 5.6 vCPU-minutes."]}}